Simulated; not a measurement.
{"material": "amorphous SiO₂/largely crystalline HfO₂ with an oxide layer of 75% Te and 25% Sr", "family": "dipole layers between amorphous silica and largely crystalline hafnia", "design": {"dopant": "Sr", "codopant": "Te", "share": 75}, "added_cations_1e14_per_cm2": {"Sr": 1.81, "Te": 5.44}, "method": "Learned potentials made this structure. NEP89 quenched the two films, and PET-MAD relaxed them, and then, with every mass set to 25 u, melted the middle of the stack at 5000 K, held it at 3200 K for 4.5 ps, cooled it to 1400 K in 9 ps and then to 100 K, and relaxed it. r²SCAN at 500 eV (PAW, Γ point, dipole correction) then relaxed it for up to 12 steps, towards 0.12 eV/Å. Atoms tagged 0 stayed where the potentials put them, and those tagged 2 moved as one body. The undoped stacks' and crystalline oxides' values were calculated beforehand in the DFT code, with the same PAW files. A threshold shift is the vacuum step of a blank, which is the same stack with a layer of HfO₂, less this stack's.", "check_against_measurements": "This method missed its check: for six elements, differences between mean shifts were 0.32 V off, where 0.25 was allowed and predicting no change gives 0.44. That supports a large change's direction, and not its size. The other quantities are unchecked. Measured with Sr alone, in other stacks: the most negative of five caps of unknown dose (Kirsch et al., Applied Physics Letters, 2008), whose shifts were 0.25 to 0.6 V in size (Sivasubramani et al., VLSI Symposium 2007). No measured shift was compared for Te.", "limits": "There is no silicon channel, gate metal or fixed charge, and the layer was put at the interface by hand. The potentials have no explicit long-range electrostatics. PET-MAD's energies favour large dipoles more than r²SCAN's do, so it probably exaggerates differences between layers. The slab's free faces can set its gap. The melt's height is fixed by an assumed volume for each oxide, which the added thickness mostly repeats.", "note": "This is one small glass. Its step scatters from glass to glass by 0.6 to 1.2 V, depending on the layer, so only the mean of many is a prediction. A state's shares are as the DFT code divides it among the atoms, and another division would give other shares.", "zero_of_the_shifts": "The blank only adds HfO₂ to HfO₂, which should shift nothing, yet its vacuum step lies 0.26 ± 0.05 V from that of the stack with no layer, for an unknown cause. So the zero of these shifts is unsure by about that much, and those from the blank were mostly more negative than the measured ones.", "threshold_shift_of_all_cells_V": {"mean": -0.873, "standard_error": 0.079, "cells": 127, "mean_from_the_stack_with_no_layer": -0.61}, "r2SCAN": {"vacuum_step_hafnia_less_silica_eV": 0.666, "slab_gap_eV": 2.196, "highest_filled_state_shares": {"O": 0.95, "Si": 0.0, "Hf": 0.05, "Te": 0.0, "Sr": 0.0}, "lowest_empty_state_shares": {"O": 0.42, "Si": 0.03, "Hf": 0.0, "Te": 0.55, "Sr": 0.0}, "threshold_shift_V": -2.005, "largest_force_left_eV_per_angstrom": 0.043, "dopants": {"Sr": {"effective_coordination_number": 5.28, "oxygen_bond_angstrom": 2.506, "share_of_its_oxygens_on_Si": 0.75, "share_of_its_oxygens_on_Hf": 0.25}, "Te": {"effective_coordination_number": 3.16, "oxygen_bond_angstrom": 1.923, "share_of_its_oxygens_on_Si": 0.56, "share_of_its_oxygens_on_Hf": 0.33}}, "Si_O_Si_bridges": 39, "oxygens_on_one_Si": 18, "O_O_bonds": 0}, "structure_from_the_learned_potentials": {"cell_angstrom": [10.5, 10.5, 30.0], "elements": "O Si O O O O Si O O O Si O O O Si O O Si O Si O Si O O O Si O Si Si O Si Si O O O O Si O O O O O Si O O O O O Si Si Si Si O O O O O O O O Si O O Si Si Si O O Si O Si O Hf O O O Hf Hf Hf O O O Hf Hf O O O Hf Hf O O Hf O O O O Hf O O Hf Hf Hf O O O O O O Hf O Hf O O O O O Hf O Hf Hf O Hf O Hf O O O O O O Hf O Hf O O O O O Hf Hf O O O O Te Sr O Te Sr O O O O Te O O O O Te O O O Te Te O O", "tags": "1010111101100101101110101000101111011100001000010010101001000001011011002222222111221221121211111221122211222111212121212121212122112212121112111111111111111111111111", "positions_angstrom": [[8.142, 2.754, 10.977], [9.276, 6.598, 8.839], [0.554, 10.112, 12.49], [2.996, 5.014, 5.122], [5.631, 2.601, 10.336], [7.837, 7.062, 12.949], [7.955, 1.761, 15.19], [9.294, 9.584, 10.493], [1.563, 6.036, 6.853], [10.419, 6.969, 12.153], [0.312, 10.154, 10.93], [9.256, 2.443, 7.406], [2.486, 1.594, 8.846], [6.979, 2.503, 16.236], [8.118, 1.306, 7.295], [6.99, 0.465, 11.103], [1.726, 4.577, 12.904], [5.619, 5.34, 8.393], [3.892, 4.24, 11.632], [3.135, 9.009, 10.292], [4.343, 2.385, 17.283], [3.418, 9.474, 7.376], [0.657, 3.804, 15.137], [8.483, 7.932, 8.32], [2.474, 7.612, 12.687], [4.455, 5.193, 5.824], [5.246, 6.572, 5.462], [1.819, 4.564, 6.189], [1.01, 9.493, 16.697], [4.248, 5.209, 7.482], [2.609, 3.38, 12.228], [1.254, 2.315, 9.609], [7.934, 2.547, 13.711], [1.754, 3.185, 10.859], [0.328, 7.123, 8.785], [8.807, 6.273, 10.361], [7.869, 9.631, 11.266], [4.133, 9.54, 11.534], [0.644, 3.569, 8.693], [4.739, 2.2, 7.539], [10.146, 8.079, 6.411], [4.772, 8.794, 6.8], [8.91, 6.312, 12.031], [6.522, 4.073, 7.873], [7.016, 1.912, 6.261], [3.622, 9.763, 8.978], [6.17, 6.789, 7.92], [3.654, 7.467, 10.237], [5.922, 2.996, 6.782], [5.887, 7.631, 6.547], [7.045, 1.795, 10.217], [8.675, 8.676, 6.895], [5.749, 8.938, 13.606], [8.685, 10.321, 6.943], [0.313, 1.115, 10.143], [0.257, 4.085, 6.086], [2.465, 3.141, 6.71], [8.972, 4.731, 12.474], [2.119, 8.528, 7.229], [7.323, 1.287, 8.71], [10.026, 3.853, 7.539], [3.101, 0.407, 6.643], [5.366, 3.873, 5.522], [5.375, 4.025, 11.064], [0.922, 7.451, 7.292], [7.913, 3.516, 12.419], [6.389, 4.15, 12.327], [9.201, 5.213, 7.94], [1.742, 4.913, 14.547], [5.546, 5.246, 9.995], [3.167, 1.871, 7.391], [7.318, 8.254, 6.057], [9.707, 2.35, 23.349], [8.352, 9.354, 24.809], [3.101, 5.85, 24.819], [8.352, 5.849, 24.811], [9.72, 5.849, 23.342], [7.05, 4.097, 24.448], [9.719, 9.351, 23.34], [9.7, 5.801, 21.262], [10.33, 8.689, 17.356], [7.159, 5.774, 20.764], [1.805, 7.6, 24.449], [7.057, 7.6, 24.44], [9.557, 4.44, 19.058], [8.293, 0.614, 22.859], [5.902, 2.352, 24.877], [10.412, 9.497, 19.365], [7.862, 7.871, 20.776], [3.043, 4.092, 22.868], [1.229, 10.375, 20.593], [1.797, 0.602, 24.456], [0.664, 5.686, 17.539], [4.047, 9.234, 20.999], [3.833, 7.056, 18.743], [8.37, 9.652, 12.827], [6.08, 2.813, 18.169], [0.649, 2.35, 24.878], [5.572, 4.098, 23.064], [2.519, 1.752, 17.859], [3.232, 3.956, 20.694], [4.467, 5.85, 23.346], [0.324, 4.098, 23.066], [5.912, 5.855, 24.869], [3.739, 0.352, 18.985], [9.369, 2.357, 21.27], [3.056, 7.602, 22.865], [5.571, 0.604, 23.064], [4.455, 2.351, 23.356], [0.902, 2.941, 17.691], [2.923, 0.679, 20.783], [4.347, 5.904, 21.166], [5.913, 9.349, 24.87], [7.135, 2.822, 20.025], [5.582, 7.602, 23.052], [2.289, 1.64, 15.766], [7.05, 0.603, 24.448], [1.895, 5.541, 20.47], [4.467, 9.352, 23.348], [7.995, 0.906, 20.516], [3.093, 2.353, 24.837], [2.958, 7.391, 20.707], [8.294, 4.091, 22.86], [5.737, 5.801, 19.397], [0.66, 5.854, 24.873], [9.211, 7.632, 19.358], [3.101, 9.353, 24.82], [9.525, 1.72, 15.65], [0.323, 0.604, 23.065], [3.042, 0.614, 22.87], [5.425, 9.685, 19.246], [6.638, 4.775, 17.995], [1.799, 4.097, 24.455], [8.344, 2.352, 24.828], [5.018, 9.021, 17.229], [0.334, 7.601, 23.056], [9.156, 0.491, 19.07], [8.307, 7.602, 22.855], [8.498, 4.118, 20.747], [0.18, 6.207, 19.488], [9.342, 9.342, 21.217], [0.659, 9.347, 24.872], [0.666, 10.154, 15.238], [6.3, 7.77, 19.336], [7.517, 8.918, 14.32], [1.81, 6.019, 10.797], [1.52, 9.197, 10.316], [0.902, 7.982, 13.576], [4.499, 2.797, 14.948], [7.328, 0.249, 14.976], [3.209, 4.775, 15.109], [2.352, 8.531, 16.364], [4.234, 2.288, 21.351], [10.152, 4.148, 17.106], [2.978, 2.168, 13.13], [2.239, 2.433, 19.816], [0.991, 6.358, 14.68], [6.743, 8.474, 10.909], [3.908, 7.578, 16.881], [6.823, 9.694, 20.809], [1.368, 0.065, 17.846], [6.455, 0.798, 18.811], [0.779, 1.555, 14.648], [5.158, 7.963, 11.916], [1.35, 7.902, 19.695], [4.604, 4.06, 19.297]]}, "structure_after_r2SCAN": {"cell_angstrom": [10.5, 10.5, 30.0], "elements": "O Si O O O O Si O O O Si O O O Si O O Si O Si O Si O O O Si O Si Si O Si Si O O O O Si O O O O O Si O O O O O Si Si Si Si O O O O O O O O Si O O Si Si Si O O Si O Si O Hf O O O Hf Hf Hf O O O Hf Hf O O O Hf Hf O O Hf O O O O Hf O O Hf Hf Hf O O O O O O Hf O Hf O O O O O Hf O Hf Hf O Hf O Hf O O O O O O Hf O Hf O O O O O Hf Hf O O O O Te Sr O Te Sr O O O O Te O O O O Te O O O Te Te O O", "tags": "1010111101100101101110101000101111011100001000010010101001000001011011002222222111221221121211111221122211222111212121212121212122112212121112111111111111111111111111", "positions_angstrom": [[8.104, 2.752, 10.98], [9.276, 6.598, 8.839], [0.508, 10.046, 12.446], [2.996, 5.014, 5.122], [5.602, 2.598, 10.306], [7.717, 7.058, 12.871], [7.927, 1.774, 15.207], [9.244, 9.562, 10.458], [1.563, 6.036, 6.853], [10.332, 6.995, 12.178], [0.273, 10.112, 10.889], [9.256, 2.443, 7.406], [2.486, 1.594, 8.846], [6.942, 2.489, 16.247], [8.118, 1.306, 7.295], [6.96, 0.458, 11.096], [1.716, 4.566, 12.894], [5.619, 5.34, 8.393], [3.826, 4.264, 11.508], [3.113, 8.986, 10.281], [4.303, 2.416, 17.335], [3.418, 9.474, 7.376], [0.652, 3.778, 15.134], [8.483, 7.932, 8.32], [2.382, 7.645, 12.695], [4.455, 5.193, 5.824], [5.246, 6.572, 5.462], [1.819, 4.564, 6.189], [0.994, 9.493, 16.716], [4.248, 5.209, 7.482], [2.612, 3.376, 12.22], [1.233, 2.29, 9.614], [7.896, 2.54, 13.713], [1.69, 3.112, 10.902], [0.328, 7.123, 8.785], [8.795, 6.258, 10.344], [7.83, 9.615, 11.252], [4.097, 9.519, 11.528], [0.644, 3.569, 8.693], [4.739, 2.2, 7.539], [10.146, 8.079, 6.411], [4.772, 8.794, 6.8], [8.842, 6.31, 12.024], [6.522, 4.073, 7.873], [7.016, 1.912, 6.261], [3.622, 9.763, 8.978], [6.17, 6.789, 7.92], [3.607, 7.442, 10.22], [5.922, 2.996, 6.782], [5.887, 7.631, 6.547], [7.017, 1.789, 10.22], [8.675, 8.676, 6.895], [5.713, 8.962, 13.592], [8.685, 10.321, 6.943], [0.278, 1.073, 10.086], [0.257, 4.085, 6.086], [2.465, 3.141, 6.71], [8.909, 4.734, 12.475], [2.119, 8.528, 7.229], [7.323, 1.287, 8.71], [10.026, 3.853, 7.539], [3.101, 0.407, 6.643], [5.366, 3.873, 5.522], [5.337, 4.02, 11.043], [0.922, 7.451, 7.292], [7.863, 3.508, 12.428], [6.33, 4.123, 12.32], [9.201, 5.213, 7.94], [1.701, 4.911, 14.541], [5.57, 5.248, 9.988], [3.167, 1.871, 7.391], [7.318, 8.254, 6.057], [9.69, 2.331, 23.396], [8.335, 9.334, 24.857], [3.084, 5.83, 24.867], [8.334, 5.83, 24.858], [9.702, 5.829, 23.39], [7.033, 4.078, 24.496], [9.702, 9.332, 23.388], [9.694, 5.772, 21.299], [10.307, 8.694, 17.366], [7.15, 5.762, 20.792], [1.788, 7.58, 24.497], [7.039, 7.581, 24.488], [9.534, 4.431, 19.091], [8.276, 0.594, 22.907], [5.885, 2.332, 24.925], [10.402, 9.496, 19.396], [7.859, 7.859, 20.816], [3.026, 4.073, 22.916], [1.205, 10.416, 20.601], [1.78, 0.582, 24.504], [0.698, 5.648, 17.609], [4.027, 9.228, 21.027], [3.811, 7.047, 18.768], [8.32, 9.627, 12.812], [6.045, 2.812, 18.244], [0.632, 2.331, 24.926], [5.555, 4.078, 23.112], [2.498, 1.749, 17.914], [3.242, 3.95, 20.75], [4.45, 5.831, 23.394], [0.306, 4.078, 23.114], [5.894, 5.836, 24.916], [3.726, 0.352, 19.02], [9.351, 2.338, 21.31], [3.038, 7.583, 22.912], [5.554, 0.585, 23.112], [4.438, 2.332, 23.403], [0.802, 2.873, 17.706], [2.915, 0.667, 20.83], [4.347, 5.898, 21.196], [5.895, 9.329, 24.918], [7.126, 2.81, 20.074], [5.565, 7.582, 23.1], [2.272, 1.689, 15.792], [7.033, 0.583, 24.495], [1.895, 5.539, 20.531], [4.449, 9.332, 23.396], [7.989, 0.878, 20.565], [3.076, 2.334, 24.885], [2.953, 7.384, 20.773], [8.277, 4.072, 22.908], [5.741, 5.803, 19.428], [0.643, 5.834, 24.921], [9.217, 7.615, 19.403], [3.084, 9.334, 24.868], [9.495, 1.734, 15.659], [0.306, 0.585, 23.113], [3.025, 0.594, 22.917], [5.413, 9.676, 19.283], [6.631, 4.761, 18.02], [1.781, 4.078, 24.503], [8.326, 2.332, 24.876], [4.964, 9.017, 17.248], [0.317, 7.581, 23.104], [9.124, 0.465, 19.096], [8.29, 7.583, 22.903], [8.481, 4.091, 20.81], [0.191, 6.203, 19.565], [9.326, 9.339, 21.247], [0.642, 9.328, 24.919], [0.663, 10.201, 15.273], [6.317, 7.763, 19.332], [7.472, 8.944, 14.326], [1.767, 6.039, 10.862], [1.495, 9.188, 10.256], [0.823, 7.989, 13.598], [4.469, 2.847, 15.027], [7.321, 0.244, 14.96], [3.181, 4.852, 15.083], [2.328, 8.522, 16.375], [4.213, 2.276, 21.393], [10.116, 4.165, 17.209], [3.094, 2.208, 13.118], [2.248, 2.454, 19.833], [0.903, 6.338, 14.644], [6.684, 8.486, 10.868], [3.873, 7.57, 16.92], [6.799, 9.669, 20.847], [1.374, 0.049, 17.868], [6.428, 0.794, 18.852], [0.749, 1.605, 14.711], [5.149, 7.977, 11.935], [1.341, 7.898, 19.764], [4.633, 4.04, 19.362]]}, "run_times": ["melt and quench of 2 cells with the learned potential PET-MAD, 64 runs (166 atoms): 2,461 to 4,590 s each on 4 vCPUs (AMD EPYC, Intel Xeon).", "r²SCAN relaxation, 128 runs (166 atoms): 135 to 1,340 s each on 16 vCPUs (AMD EPYC, Intel Xeon).", "HSE06 single point, 3 runs (166 atoms): 553 to 999 s each on 16 vCPUs (AMD EPYC, Intel Xeon)."]}